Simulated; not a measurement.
{"formula": "TlBeInF4", "space_group": "P2_1/m", "property": "refractive index and optical absorption", "method": {"name": "r²SCAN by independent particles, moved to HSE06's gap, without excitons, local fields, phonons or spin–orbit coupling", "program": "dft", "known_error": "In our tests on 54 crystals with direct gaps over 1.2 eV, it missed the refractive index measured below the gap by 3% on average, while Abbe numbers were about a quarter too high, and absorption near the edge was often only half the measured."}, "notes": ["If p, d or f levels of Tl form a band edge, spin–orbit coupling mixes them, which can shrink the spread between polarisations.", "The onsets share the error of HSE06's gap. In our tests on 150 semiconductors to which it gave 1 to 4 eV, HSE06 missed the measured gap by 0.3 eV on average, and was up to about 1 eV too narrow in ionic ones.", "In our tests on five halides of Tl or Pb, HSE06's gap with the coupling was 0.4 to 1.0 eV narrower than the measured one.", "Coordinates of k are in the reciprocal axes of the conventional cell.", "The remaining notes are on the crystal's structure and ground state.", "Without spin–orbit coupling, the gap in r²SCAN of a halide of Tl or Pb is typically about 10% too narrow.", "With spin–orbit coupling a gap in r²SCAN is usually too narrow, so it needn't be nearer the real one than the gap without."], "caution": "Some of these results are doubtful; see the notes after them.", "values": {"refractive_index_at_long_wavelengths": 2.0, "electronic_permittivity": 3.99, "refractive_index_at_589_nm": 2.2, "refractive_index_at_589_nm_by_polarisation": {"at 36° from a": 1.9, "at 25° from c": 2.06, "along b": 2.57}, "birefringence_at_long_wavelengths": 0.346, "birefringence_at_589_nm": 0.668, "abbe_number": null, "onset_of_direct_absorption_at_1_per_μm_eV": 2.84, "onset_above_band_gap_eV": 0.36, "onset_of_direct_absorption_at_10_per_μm_eV": 2.84, "direct_absorption_at_589_nm_per_μm": 0, "efficiency_of_an_ideal_solar_cell_0.5_μm_thick_by_direct_absorption_percent": 5.6}, "structure": {"cell": {"a": 5.9, "b": 5.616, "c": 7.173, "beta": 101.07}, "sites": [["Tl", "2e", 0.2191, 0.25, 0.0932], ["Be", "2e", 0.4974, 0.25, 0.7184], ["In", "2e", 0.8302, 0.25, 0.4335], ["F", "2e", 0.4588, 0.25, 0.4978], ["F", "2e", 0.7617, 0.25, 0.7915], ["F", "4f", 0.3877, 0.0246, 0.7921]], "relaxed_in": "r²SCAN", "starting_structure": "a calculated one from the Alexandria database"}, "ground_state": {"method": "r²SCAN", "program": "dft", "energy_above_hull_meV_per_atom": 20, "magnetic_order": "none"}, "notes_on_the_results": {"notes": ["Every transition is moved up by 0.42 eV, which makes the least direct gap 2.84 eV, as in HSE06. The band gap in HSE06 is 2.48 eV, and without phonons nothing is absorbed between the two.", "The transition across r²SCAN's least direct gap, at a point near k = (0.29, 0, −0.44), is allowed: its Kane energy 2|p|²/m is 3.56 eV, as a mean over polarisations.", "Some polarisation reaches 1 per μm at 2.84 eV, and at 3.25 eV all of them do, a spread of 0.41 eV. The first polarisation lies along b and the last nearly perpendicular to the bc plane, 90° apart.", "Up to 10 eV, the mean ε₂, smoothed by 0.1 eV, has 5 peaks, of which the lowest in energy and the most prominent are 5.9 at 3.0 eV, 3.7 at 5.1 eV, 5.3 at 6.2 eV and 2.8 at 7.2 eV.", "The mean index rises by 0.2985 from 656 to 486 nm, for an Abbe number of 4.0, which doesn't count, since with phonons the crystal would absorb some of that light across its indirect gap.", "Sunlight (AM1.5G) offers 6.5 mA/cm² above the band gap of 2.48 eV, of which a film 500 nm thick on a mirror, with no reflection at its front, absorbs 2.8 by direct transitions. With only the radiative loss of a perfect absorber with that gap, a film's efficiency would be 5.6%. With so indirect a gap a real film also absorbs with a phonon's help, as silicon does, and could be far more efficient.", "Spin–orbit coupling, which is left out, narrows the band gap by 0.12 eV, but hardly changes the least direct one."]}, "run_times": {"this_property": ["HSE06 single point with band energies (14 atoms, 40 k-points, bands at 6 k-points): 19 s on 16 vCPUs (Intel Xeon).", "r²SCAN single point with independent-particle optics (14 atoms, 72 k-points, 36-point k-mesh for the optics, 104 bands, k·p interpolation between the k-points): 23 s on 4 vCPUs (AMD EPYC).", "r²SCAN single point with independent-particle optics (14 atoms, 72 k-points, 1 k-point for the optics, 22 empty bands): 12 s on 4 vCPUs (AMD EPYC).", "Together these used 7.4 vCPU-minutes."]}}